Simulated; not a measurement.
{"formula": "Fe2NiPt3", "space_group": "Cmmm", "property": "plasma frequency and Fermi velocity", "method": {"name": "r²SCAN", "program": "The DFT code and BoltzTraP2 26.3.1", "known_error": "In our tests on 28 metals, its plasma frequencies missed the measured ones by 13% in the median and were mostly too high, most of all in the magnets Fe and FeSn, at 1.7 and 2.6 times the measured."}, "notes": ["BoltzTraP2 interpolated the bands from 399 irreducible k-points. The sums over the Fermi surface are at 300 K, without spin–orbit coupling. The plasma frequency is Drude's, unscreened. All electrons are taken to have one mean free path λ, which isn't calculated. Correlations that make electrons heavier are left out.", "These are the figures of the magnetic order that is given, and can change much with that order.", "The remaining notes are on the crystal's structure and ground state.", "r²SCAN puts the magnetic metals Cr, Fe and Co too low in energy beside many of their compounds, so one that has been made can seem unstable, most of all where that element is among its competing phases.", "r²SCAN can give a metal moments that are too large, or that the real one lacks, and can choose the wrong order."], "structure": {"cell": {"a": 3.87, "b": 11.59, "c": 3.659}, "sites": [["Fe", "4i", 0, 0.3365, 0], ["Ni", "2a", 0, 0, 0], ["Pt", "2c", 0.5, 0, 0.5], ["Pt", "4j", 0, 0.1665, 0.5]], "relaxed_in": "r²SCAN", "starting_structure": "a calculated one from the Alexandria database"}, "values": {"plasma_frequency_eV": 5.69, "rms_fermi_velocity_1e5_m_per_s": 4.74, "resistivity_times_mean_free_path_1e-16_ohm_m2": 11.0, "lowest_plasma_frequency_eV": 5.54, "highest_plasma_frequency_eV": 5.89, "resistivity_times_mean_free_path_along_best_axis_1e-16_ohm_m2": 9.09, "resistivity_times_mean_free_path_along_worst_axis_1e-16_ohm_m2": 13.0, "spin_polarisation_of_current_percent": 71}, "ground_state": {"method": "r²SCAN", "program": "dft", "energy_above_hull_meV_per_atom": 8, "magnetic_order": "ferromagnetic"}, "notes_on_the_results": {"notes": ["The plasma frequency is 5.89 eV along a, 5.64 along b and 5.54 along c, with a root mean square of 5.69.", "The resistivity times λ is 9.09 × 10⁻¹⁶ Ω m² along a, 11.6 along b and 13.0 along c, with a harmonic mean of 11.0.", "The mean plasma frequency is 5.27 eV for the majority spin and 2.17 eV for the minority spin, which add in squares. In these sums the two spins have 0.13 and 0.62 states per eV and atom, with root-mean-square velocities of 10.5 and 1.99 × 10⁵ m/s. With one relaxation time, the current's spin polarisation is 71%, in favour of the majority spin."]}, "run_times": {"this_property": ["r²SCAN single point with band energies, 3 runs (6 atoms, 1,080 k-points, spin-polarised): from 18 s (bands at 399 k-points) to 20 s (bands at 320 k-points) on 16 vCPUs (AMD EPYC), summing to 58 s.", "BoltzTraP2, band interpolation and Boltzmann transport, 2 runs (6 atoms, 14 bands): 19 s (399 irreducible k-points) and 22 s (156 irreducible k-points) on 4 vCPUs (AMD EPYC).", "Together these used 18 vCPU-minutes."]}}